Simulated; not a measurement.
{"formula": "Zr2CoIrSb2", "space_group": "Pm", "property": "Bader charges", "method": {"name": "r²SCAN, with Bader's analysis of the density", "program": "our DFT code", "known_error": "In our tests on over 100 crystals, our DFT code's and VASP's mean charges of an element differed by 0.01 e in the median, and by about 0.3 e at most, in perchlorates, where our DFT code's match a calculation with all the electrons."}, "notes": ["Sites are numbered by element in the order of the structure's list, and are given only where an element's atoms differ by 0.05 e or more.", "A Bader charge is not an oxidation state: in a salt it's usually smaller, and in an alloy it also counts how the atoms share the space.", "Our own script averages the atoms' charges, and gives any maximum of the density on a bond between two like atoms of a non-metal or metalloid to those atoms.", "The values leave out spin–orbit coupling.", "The remaining notes are on the crystal's structure and ground state.", "r²SCAN puts the magnetic metals Cr, Fe and Co too low in energy beside many of their compounds, so one that has been made can seem unstable, most of all where that element is among its competing phases.", "With spin–orbit coupling a gap in r²SCAN is usually too narrow, so it needn't be nearer the real one than the gap without."], "caution": "The crystal's structure or ground state is in some doubt; see the notes after the results.", "values": {"mean_charges_e": {"Zr": 1.62, "Co": -0.91, "Ir": -1.68, "Sb": -0.32}, "charges_of_unlike_sites_e": {"Zr1": 1.52, "Zr2": 1.62, "Zr3": 1.66, "Zr4": 1.66, "Zr5": 1.61, "Zr6": 1.66, "Zr7": 1.57, "Zr8": 1.62, "Sb1": -0.16, "Sb2": -0.52, "Sb3": -0.3, "Sb4": -0.33, "Sb5": -0.48, "Sb6": -0.33, "Sb7": 0.03, "Sb8": -0.51}, "mean_basin_volumes_Å3": {"Zr": 14.5, "Co": 16.3, "Ir": 24.3, "Sb": 24.9}}, "structure": {"cell": {"a": 7.61, "b": 4.386, "c": 14.544, "beta": 99.89}, "sites": [["Zr", "1a", 0, 0, 0], ["Zr", "1a", 0.2426, 0, 0.7509], ["Zr", "1a", 0.4919, 0, 0.5027], ["Zr", "1a", 0.7466, 0, 0.2433], ["Zr", "1b", 0.0054, 0.5, 0.5039], ["Zr", "1b", 0.2457, 0.5, 0.2436], ["Zr", "1b", 0.5006, 0.5, 0.0037], ["Zr", "1b", 0.758, 0.5, 0.7553], ["Co", "1a", 0.1856, 0, 0.5651], ["Co", "1a", 0.6871, 0, 0.0613], ["Co", "1a", 0.939, 0, 0.8159], ["Co", "1b", 0.1857, 0.5, 0.0607], ["Ir", "1a", 0.4341, 0, 0.3103], ["Ir", "1b", 0.4372, 0.5, 0.815], ["Ir", "1b", 0.6871, 0.5, 0.5656], ["Ir", "1b", 0.9358, 0.5, 0.3109], ["Sb", "1a", 0.1236, 0, 0.3795], ["Sb", "1a", 0.371, 0, 0.1189], ["Sb", "1a", 0.6331, 0, 0.8792], ["Sb", "1a", 0.8817, 0, 0.63], ["Sb", "1b", 0.1198, 0.5, 0.8786], ["Sb", "1b", 0.3669, 0.5, 0.6257], ["Sb", "1b", 0.6237, 0.5, 0.3756], ["Sb", "1b", 0.873, 0.5, 0.1188]], "relaxed_in": "r²SCAN", "starting_structure": "a calculated one from the Open Quantum Materials Database"}, "ground_state": {"method": "r²SCAN", "program": "our DFT code", "energy_above_hull_meV_per_atom": 19, "magnetic_order": "none"}, "notes_on_the_results": {"notes": ["The remaining notes are on the crystal's structure and ground state.", "The ground state's band edges weren't searched for again with spin–orbit coupling, so its gap with that may be too wide.", "Without spin–orbit coupling, a narrow gap in r²SCAN of a compound of Sb, Te, Hg or Tl can be too wide as well as too narrow."]}, "run_times": {"this_property": ["Our DFT code, r²SCAN single point with Bader charges (24 atoms, 80 k-points): 57 s on 16 vCPUs (AMD EPYC)."]}}